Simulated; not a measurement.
{"formula": "V3Se2S2", "space_group": "C2/m", "property": "band gap", "method": {"name": "HSE06, without phonons or spin–orbit coupling", "program": "dft", "known_error": "In our tests on 44 magnetic insulators of 3d metals, HSE06 missed the measured gap, mostly an edge of absorption, by 0.7 eV on average, and was usually too wide."}, "notes": ["Whether the gap is direct is judged in the zone of the magnetic cell, which is twice as large as the crystal's primitive cell and folds its bands.", "HSE06 can open a false gap in a magnetic chalcogenide, pnictide or intermetallic compound of V, Cr, Fe, Co or Ni that is really a metal, or make a real gap far too wide: in one of our tests three times the measured one.", "The remaining notes are on the crystal's structure and ground state.", "r²SCAN can give a metal moments that are too large, or that the real one lacks, and can choose the wrong order.", "r²SCAN's large moments on V made several metals' volumes over 5% too large in our tests."], "caution": "The crystal's structure or ground state is in some doubt; see the notes after the results.", "values": {"band_gap_eV": 0.63, "gap_type": "indirect", "least_direct_gap_eV": 0.77}, "structure": {"cell": {"a": 13.225, "b": 3.537, "c": 6.189, "beta": 118.33}, "sites": [["V", "2a", 0, 0, 0], ["V", "4i", 0.26, 0, 0.3044], ["Se", "4i", 0.3663, 0, 0.0339], ["S", "4i", 0.1204, 0, 0.4414]], "relaxed_in": "r²SCAN", "starting_structure": "a calculated one from the Alexandria database"}, "ground_state": {"method": "r²SCAN", "program": "dft", "energy_above_hull_meV_per_atom": 0, "band_gap_eV": 0.0, "magnetic_order": "antiferromagnetic"}, "notes_on_the_results": {"notes": ["The structure was relaxed as a metal's, since r²SCAN leaves it no gap.", "The remaining notes are on the crystal's structure and ground state.", "In its magnetic order, a distortion strains the crystal by up to 0.9% and shifts atoms by up to 0.03 Å, which is averaged out in the structure that is given.", "The ground state's bands, in r²SCAN, touch or overlap only slightly, and that functional can close a real gap."]}, "run_times": {"this_property": ["HSE06 single point with band energies, 2 runs (14 atoms, 64 k-points, spin-polarised): 86 s (bands at 2 k-points) and 1.9 min (bands at 7 k-points) on 16 vCPUs (AMD EPYC).", "PBEsol+U single point, 2 runs (14 atoms, 12 k-points, spin-polarised): 8 to 10 s each on 4 vCPUs (AMD EPYC).", "PBEsol+U search for the lowest filling of the orbitals (14 atoms, 12 k-points, spin-polarised, light settings): 33 s on 4 vCPUs (AMD EPYC).", "HSE06 single point with band energies (14 atoms, 64 k-points, bands at 2 k-points, spin-polarised): 14 min on 16 vCPUs (AMD EPYC).", "Together these used 4.7 vCPU-hours."]}}